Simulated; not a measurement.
{"formula": "Ag8SnSe6", "space_group": "Pmn2_1", "property": "a calculation that gave no result", "of": "the gap in a hybrid whose share of exact exchange follows the crystal's screening", "method": {"name": "a dielectric-dependent hybrid, starting from the crystal as relaxed in r²SCAN", "program": "dft", "in_general": "DD-r²SCANH is r²SCAN with a share 1/ε∞ of exact exchange at every range. Elements beyond Ni bring spin–orbit coupling, except beside some lanthanides. Zero-point motion, narrowing wide gaps by up to 1 eV, is omitted. Allowing for both, over 39 solids (Riemelmoser et al., 2026, Nat. Commun. 17, 8323) its mean error was 0.1 eV for gaps under 4.5 eV and 0.4 above. HSE06 rivals it only below 2 eV. The DFT code gives the permittivity and the levels, and our own scripts find the band edges among them."}, "notes": ["Its times may leave out other runs that it had begun."], "structure": {"cell": {"a": 8.057, "b": 7.843, "c": 11.028}, "sites": [["Ag", "2a", 0, 0.1224, 0], ["Ag", "2a", 0, 0.2096, 0.4288], ["Ag", "4b", 0.2181, 0.6663, 0.0978], ["Ag", "4b", 0.212, 0.612, 0.8244], ["Ag", "4b", 0.1921, 0.0338, 0.2226], ["Sn", "2a", 0, 0.7486, 0.475], ["Se", "2a", 0, 0.3128, 0.2031], ["Se", "2a", 0, 0.5007, 0.6225], ["Se", "2a", 0, 0.7915, 0.9561], ["Se", "2a", 0, 1.0051, 0.613], ["Se", "4b", 0.2405, 0.2538, 0.8479]], "relaxed_in": "r²SCAN", "starting_structure": "a measured one from the Crystallography Open Database"}, "notes_on_the_results": {"notes": ["It was stopped before it finished."]}, "run_times": {"this_calculation": ["r²SCAN DFPT permittivity and Born charges with their ground state (30 atoms, 72 k-points, further k-points of its own for the field's response): 7.5 min on 16 vCPUs (AMD EPYC).", "r²SCANh single point, 2 runs (30 atoms, 24 k-points): 3.8 to 4.0 min each on 32 vCPUs (AMD EPYC).", "r²SCANh single point with band energies, unfinished, 2 runs (30 atoms, 24 k-points, bands at 5 k-points): 20 h each on 32 vCPUs (AMD EPYC).", "Together these used 1286 vCPU-hours."]}}